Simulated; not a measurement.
{"formula": "SrTmNpO6", "space_group": "P-31c", "property": "effective masses", "method": {"name": "r²SCAN without spin–orbit coupling or phonons, as the bare bands' conductivity masses, averaged over each edge's carriers at 300 K", "program": "Our DFT code and BoltzTraP2 26.3.1"}, "notes": ["A carrier's mass is the harmonic mean over directions.", "The distance to the next band is the least at one k-point, among the states within 0.1 eV of the edge.", "A density-of-states mass gives the effective density of states at 300 K, and can lie under the conductivity mass where a band isn't parabolic.", "Real 4f levels, which are left out, can lie within the gap, and then take the place of a band edge.", "Values are capped at 50 mₑ. A heavier mass is only rough, and the interpolation's noise can make it far too light.", "In reality an actinide's 5f bands are much changed by spin–orbit coupling and by correlation, which are left out, so the figures for any edge that is made of them are only a rough guide.", "Coordinates of k are in the reciprocal axes of the conventional cell.", "The remaining notes are on the crystal's structure and ground state.", "Tm is calculated as trivalent, with its 4f electrons held in the core, so their moment and levels are left out. Its PAW file is pslibrary's, regenerated with an added f projector that was set by agreement with VASP.", "Tm's empty 4f level may really lie below the conduction band, and narrow the gap.", "Where empty 5f levels set the gap, that in r²SCAN can be far narrower than a hybrid functional's, and we haven't tested it against measurement.", "With spin–orbit coupling a gap in r²SCAN is usually too narrow, so it needn't be nearer the real one than the gap without.", "The ground state's values with spin–orbit coupling are our DFT code's without it, plus the changes that VASP finds in r²SCAN, since our DFT code can't add it with our PAW files that hold 4f electrons in the core."], "caution": "Some of these results are doubtful; see the notes after them.", "values": {"electron_mass_mₑ": "over 50", "electron_masses_by_direction_mₑ": {"in the ab plane": "over 50", "along c": "over 50"}, "electron_density_of_states_mass_mₑ": 32, "effective_density_of_conduction_states_at_300_K_per_cm3": 4.6e+21, "conduction_bottom_at": "Γ", "distance_to_the_next_conduction_band_eV": 0.0, "hole_mass_mₑ": 4.9, "hole_masses_by_direction_mₑ": {"in the ab plane": 6.4, "along c": 3.4}, "hole_density_of_states_mass_mₑ": 7.6, "effective_density_of_valence_states_at_300_K_per_cm3": 5.3e+20, "valence_top_at": "near k = (0.32, 0.32, 0.11)", "distance_to_the_next_valence_band_eV": 0.0}, "structure": {"cell": {"a": 5.733, "c": 10.077}, "sites": [["Sr", "2b", 0, 0, 0], ["Tm", "2c", "1/3", "2/3", 0.25], ["Np", "2d", "2/3", "1/3", 0.25], ["O", "12i", 0.0255, 0.3812, 0.6434]], "relaxed_in": "r²SCAN", "starting_structure": "a calculated one from the Alexandria database"}, "ground_state": {"method": "r²SCAN", "program": "our DFT code", "energy_above_hull_meV_per_atom": 93, "magnetic_order_without_4f_moments": "none"}, "notes_on_the_results": {"notes": ["Electrons, whose edge lies at Γ: 210 mₑ in the ab plane and 240 along c, with a harmonic mean of 220. Their density-of-states mass, with all bands and valleys, is 32.0 mₑ. At the edge's own wavevector, the next band lies 0.03 eV higher. Among the states within 0.1 eV of the edge, that vertical distance falls to zero.", "HSE06 puts the valence top at Γ, so the holes' masses may differ from these.", "The gap of these bands, 1.51 eV, is well under HSE06's with spin–orbit coupling, 2.85, so their edges may be other states than the real ones, or have other shapes.", "The remaining notes are on the crystal's structure and ground state.", "The ground state's band edges weren't searched for again with spin–orbit coupling, so its gap with that may be too wide."], "on_the_method": {"known_error": "We have no test on bands as narrow as its electrons' and holes', whose masses depend strongly on the functional, and whose real carriers often hop as small polarons."}}, "run_times": {"this_property": ["Our DFT code, r²SCAN single point with band energies, 2 runs (18 atoms, 48 k-points): 10 s (bands at 1 k-point) and 24 s (bands at 28 k-points) on 4 vCPUs (Intel Xeon).", "Our DFT code, r²SCAN single point with band energies, 4 runs (18 atoms, 48 k-points): from 8 s (bands at 119 k-points) to 24 s (bands at 320 k-points) on 16 vCPUs, summing to 66 s.", "BoltzTraP2, band interpolation and Boltzmann transport (18 atoms, 8 bands, 284 irreducible k-points): 4 s on 4 vCPUs (AMD EPYC).", "Together these used 20 vCPU-minutes."]}}